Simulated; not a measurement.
{"formula": "LiCaSn", "space_group": "P-6m2", "property": "phonon-limited electrical resistivity", "method": {"name": "Harmonic phonons and their coupling to the electrons by linear response in PBEsol, with spin–orbit coupling, and then the Boltzmann equation, whose result our own script scales to the converged plasma energy", "program": "dft", "known_error": "In our tests on 16 heavy metals it gave 0.6 to 1.3 times the measured resistivities, and typically 0.85 times."}, "notes": ["The mesh of phonons stands for a supercell 15 Å wide. The electrons' smearing of 0.4 eV, with which the phonons were calculated, can hide a weak charge-density wave. For the sums over the Fermi surface, the phonons and their coupling were interpolated onto a much denser mesh.", "The resistivity that is given without an axis is the inverse of the conductivity's mean over directions, the mean free path is a mean too, and the plasma energy a root mean square.", "In our tests on 19 superconductors, which were without spin–orbit coupling, λ in PBEsol missed the value inferred from experiment by a factor of 1.4 on average.", "It's in PBEsol since we don't run r²SCAN's linear response with spin–orbit coupling."], "caution": "Some of these results are doubtful; see the notes after them.", "structure": {"cell": {"a": 4.902, "c": 10.809}, "sites": [["Li", "1a", 0, 0, 0], ["Li", "2h", "1/3", "2/3", 0.303], ["Ca", "1f", "2/3", "1/3", 0.5], ["Ca", "2i", "2/3", "1/3", 0.1672], ["Sn", "1c", "1/3", "2/3", 0], ["Sn", "2g", 0, 0, 0.3538]], "relaxed_in": "r²SCAN", "starting_structure": "a calculated one from the Materials Project"}, "values": {"resistivity_300K_microohm_cm": 61, "resistivity_by_axis_300K_microohm_cm": {"a": 59, "c": 65}, "resistivity_rise_300K_percent_per_K": 0.36, "resistivity_77K_microohm_cm": 11, "resistivity_of_8nm_wire_along_best_of_three_axes_300K_microohm_cm": 96, "current_weighted_mean_free_path_300K_nm": 6.7, "drude_lifetime_300K_fs": 14, "electronic_thermal_conductivity_by_wiedemann_franz_300K_W_per_m_K": 12, "plasma_energy_eV": 2.4, "plasma_energy_by_axis_eV": {"a": 2.4, "c": 2.3}, "root_mean_square_fermi_speed_1e6_m_per_s": 0.39, "states_of_both_spins_at_fermi_level_per_eV_per_atom": 0.34, "electron_phonon_coupling_lambda": 0.27, "transport_electron_phonon_coupling": 0.3, "phonon_energy_below_which_half_of_the_transport_coupling_lies_meV": 12, "phonon_energy_below_which_half_of_the_resistivity_at_77K_lies_meV": 9.6}, "ground_state": {"method": "r²SCAN", "program": "dft", "energy_above_hull_meV_per_atom": 0, "magnetic_order": "none"}, "notes_on_the_results": {"notes": ["The values aren't for the structure given, but for the one to which it relaxes again in PBEsol without spin–orbit coupling, where its volume is 3.3% smaller.", "In μΩ cm, the resistivity is 1207 times the transport coupling, λ_tr, over the square of the plasma energy in eV, times 0.96 for how fully 300 K excites the phonons, and times 1.00 for the rest: the current favours the states that scatter least, and the bands change within kT of the Fermi level. The rise with temperature and the value at 77 K are by Ziman's formula, which at 77 K lay 10 to 80% above the full Boltzmann equation in our tests.", "The wire is a square one along a, the best of three directions at right angles, whose walls scatter every electron diffusely. Wires in other directions may differ: in our two tests on cubic metals, they gave up to 7% more in NiAl, and about twice as much in ReO₃.", "The mean free path isn't scaled to the converged plasma energy, and its convergence with the mesh for the Fermi surface wasn't checked. With an eighth of the points on the mesh for the Fermi surface, the resistivity comes out 1% lower, and the wire's differs by 1%. The full mesh's density of states is within 3% of the converged one. The phonons' own mesh wasn't refined. At q = (0.5, 0, 0) and q = (0.5, 0, 0.5) in the reciprocal axes of the cell that is given, where a distortion would double the primitive cell, the phonons are merely interpolated, so an instability there could be missed.", "The remaining notes are on the crystal's structure and ground state.", "The crystal's relaxation began in space group P3m1 with 9 atoms in the primitive cell, and ended within 0.03 Å of the higher symmetry of space group P-6m2."]}, "run_times": {"this_property": ["PBEsol single point, 2 runs (9 atoms): 8 s (75 k-points) and 16 s (500 k-points) on 4 vCPUs (Intel Xeon).", "PBEsol relaxation (9 atoms, 256 k-points, 5 steps): 26 s on 4 vCPUs (Intel Xeon).", "PBEsol+SOC DFPT electron–phonon coupling with its ground state, Boltzmann resistivity and Eliashberg equations (9 atoms, 144 k-points, 18-point q-mesh, 3,888-point fine k- and q-mesh): 31 min on 60 vCPUs (AMD EPYC).", "Together these used 31 vCPU-hours."]}}